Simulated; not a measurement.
{"formula": "Rb2AgAs3Se6", "space_group": "P2_1/c", "property": "point defect", "of": {"defect": "Ag on Rb's site", "site": ["Rb", "4e", 0.2763, 0.6299, 0.6104]}, "method": {"name": "r²SCAN+rVV10 supercell at one k-point, searched from several starting structures in PBEsol, corrected for its size, and set against HSE06's band edges", "program": "VASP 6.6.1, with our DFT code for the band edges and the permittivity, and pydefect 0.10.1 for the correction"}, "notes": ["Charges from +2 to −2 were calculated, in a supercell of 96 atoms whose images lie 14.9 Å apart. There, at one mean-value k-point, away from Γ, VASP relaxed 18 defect structures with PBEsol, and then, with r²SCAN+rVV10, the best at each charge that the defect held. A relaxation stops, often at its first step in the second functional, once it is predicted to gain under 4 meV more in the first or 8 meV in the second, and that gain is counted. One that runs out of steps may have up to 50 meV left. The size correction (after Kumagai and Oba) uses a static permittivity of 8.1 to 10.9 by axis. Of two sites it is on the one that is lowest at a charge of 0, by 0.01 eV in PBEsol. Its other charges were started only there, and on another site its levels may differ.", "An electron that might trap itself beside it wasn't sought. Only the nearest neighbours are listed, so longer bonds may be left out.", "The remaining notes are on the crystal's structure and ground state.", "r²SCAN+rVV10 puts Cu's and Ag's filled d levels too high, so such a compound's gap is typically 0.6 to 1.1 eV too narrow, and can close."], "caution": "Some of these results are doubtful; see the notes after them.", "structure": {"cell": {"a": 12.712, "b": 7.702, "c": 18.233, "beta": 128.44}, "sites": [["Rb", "4e", 0.0799, 0.1105, 0.2328], ["Rb", "4e", 0.2763, 0.6299, 0.6104], ["Ag", "4e", 0.0285, 0.0057, 0.425], ["As", "4e", 0.2811, 0.0905, 0.6541], ["As", "4e", 0.3399, 0.5442, 0.3684], ["As", "4e", 0.3898, 0.1613, 0.5065], ["Se", "4e", 0.0858, 0.2358, 0.0505], ["Se", "4e", 0.1578, 0.6783, 0.231], ["Se", "4e", 0.2241, 0.1051, 0.9182], ["Se", "4e", 0.2531, 0.5832, 0.9567], ["Se", "4e", 0.3855, 0.2113, 0.8086], ["Se", "4e", 0.4567, 0.2354, 0.6606]], "relaxed_in": "r²SCAN+rVV10", "starting_structure": "a measured one from the Crystallography Open Database"}, "values": {"stable_charges": null, "transition_levels": null, "formation_energy_with_fermi_level_at_valence_band_top_eV": null, "formation_energy_with_fermi_level_in_mid_gap_eV": null}, "ground_state": {"method": "r²SCAN+rVV10", "program": "our DFT code", "energy_above_hull_meV_per_atom": 0, "magnetic_order": "none"}, "notes_on_the_results": {"notes": ["The band edges are HSE06's, by our DFT code, 2.1 eV apart. Aligned by the mean electrostatic potential, HSE06's valence-band top lies 0.30 eV below r²SCAN+rVV10's, and its conduction-band bottom 0.27 eV above r²SCAN+rVV10's, whose gap is 1.57 eV with the supercell's settings. Unless it is said below, a deep level stays put while those edges move, so its depth changes by that edge's shift.", "The defect's levels aren't settled, since the search for a trapped hole found only one that has at most a quarter of its orbital on any one atom, and whose depth this method can't give.", "What follows is what came out all the same, and none of it is settled. As the Fermi level rises through the gap, the defect's charge goes from 0 to −2. (0/−2) lies 1.86 eV above the valence-band top and 0.28 eV below the conduction-band bottom. It takes more than one electron at once, and there the charge −1 lies 0.28 eV higher. But the electron at −1 is taken to move with the conduction-band bottom, and those at −2 aren't, in much the same structure, so a negative U isn't shown.", "At a charge of 0, it has 4 Se at 2.60 to 3.58 Å, where Rb had 8 Se at 3.42 to 3.70 Å, 1 As at 3.63 Å and 1 Ag at 4.06 Å (of which 1 Ag is now 4.57 Å away, 1 As is now 4.20 Å away and 4 Se are now 4.06 to 5.40 Å away), and lies 1.9 Å off the site. At a charge of −2, it has 3 Se at 2.55 to 2.84 Å, 1 As at 2.78 Å and 1 Ag at 3.52 Å, where Rb had 8 Se at 3.42 to 3.70 Å, 1 As at 3.63 Å and 1 Ag at 4.06 Å (of which 5 Se are now 4.07 to 4.97 Å away), and lies 1.7 Å off the site.", "Formation energy, not settled: 0.73 eV with the Fermi level in mid-gap (0.73 eV at the valence-band top and 0.17 eV at the conduction-band bottom), under the conditions of growth that favour the defect most, with chemical potentials, counted from the elements at 0 K, of −0.06 eV for Ag and −2.44 eV for Rb, in equilibrium with solid RbAg₂As₃Se₆ from the Materials Project. Under the conditions that favour it least, it costs 0.32 eV more.", "At a charge of −2 the defect can capture a hole from the valence-band top, which frees 1.58 eV. Its luminescence isn't settled, since its level (−1/−2) turns on whether one of its orbitals moves with a band edge, which is in doubt, so these numbers are only for information. The atoms then move, by 6.7 amu^½ Å in mass-weighted distance, and give 0.32 eV to phonons, so the emission peaks at 1.26 eV. Of that relaxation, 0.05 eV is the correction for the cell's size, mostly for the ions' polarisation beyond it. The motion and its forces are only those within the cell. By the forces that set off that motion, the phonons' mean energy is 15 meV, and so the Huang–Rhys factor is 21. That makes the band 0.16 eV wide at half its height in the cold, and 0.30 eV at 300 K. The two states' parabolas cross 1.3 eV up, which is the classical barrier to capture without light. Any error in HSE06's gap passes into these energies. This capture is at the level (−1/−2), 1.58 eV above the valence-band top and 0.56 eV below the conduction-band bottom. That isn't among the levels above, since the state at a charge of −1 misses being stable by 0.28 eV where it comes nearest. In that state, with one unpaired electron and 38% of the atoms' spin on one As, it has 3 Se at 2.59 to 2.79 Å, 1 As at 2.77 Å and 1 Ag at 3.82 Å, where Rb had 8 Se at 3.42 to 3.70 Å, 1 As at 3.63 Å and 1 Ag at 4.06 Å (of which 5 Se are now 4.05 to 4.96 Å away), and lies 1.7 Å off the site.", "Where Ag has a partly filled d or f shell, its levels are less sure, since r²SCAN misplaces such a shell. That near the conduction-band bottom, and at so high a charge, (0/−2) may not lie in the gap at all, given the error of the correction for the cell's size.", "These further numbers aren't settled. At a charge of +1 the search for a trapped hole found one that is bound by 0.15 eV, but only 16% of it lies on its leading atom. The distortion that traps the hole costs 0.17 eV, so that its light would peak at 1.82 eV."], "on_the_method": {"known_error": "This sort of defect wasn't checked systematically, but donors' levels deeper than 0.1 eV were 0.4 eV from measured ones on average, and anion vacancies' 0.6 eV; formation energies were 0.5 eV off for Schottky and Frenkel pairs, nearly all in halides, and a like calculation of neutral oxygen vacancies was 0.8 eV off."}}, "run_times": {"this_property": ["Our DFT code, r²SCAN single point, 2 runs (48 atoms): 16 s (12 k-points) and 36 s (32 k-points) on 16 vCPUs (Intel Xeon).", "Our DFT code, r²SCAN single point with band energies, 4 runs (48 atoms): from 36 s (18 k-points, bands at 4 k-points) to 1.9 min (12 k-points, bands at 43 k-points) on 16 vCPUs, summing to 4.4 min.", "Our DFT code, HSE06 single point with band energies (48 atoms, 4 k-points, bands at 3 k-points): 3.0 h on 32 vCPUs (Intel Xeon).", "Our DFT code, r²SCAN DFPT Γ-point phonons, permittivity and Born charges with their ground state (48 atoms, 12 k-points, further k-points of its own for the field's response): 9.8 min on 16 vCPUs (Intel Xeon).", "pydefect, finite-size charge corrections, 24 runs: 2 to 4 s each on 4 vCPUs, summing to 56 s.", "Its runs, timed or not, include those on the perfect crystal, and any on an element, but not those behind its hull of competing phases."]}}